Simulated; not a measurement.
{"formula": "C10H8Br2N2Zn", "space_group": "P-1", "property": "spin–orbit splittings at the band edges", "method": {"name": "r²SCAN with spin–orbit coupling", "program": "dft", "known_error": "In our tests on 11 semiconductors with no atom heavier than tellurium, r²SCAN's split-off energies were typically 5% under the measured ones (in Carrier and Wei, arXiv:cond-mat/0403409), while its gaps are usually too narrow, and its spin splittings have had only one test against measurement (Sakano et al., arXiv:1205.3005)."}, "notes": ["The bands, and so the gap, were made self-consistent with spin–orbit coupling, with no atom moved.", "The crystal has an inversion, which with time reversal keeps every level twofold, so no band's spins are split.", "Coordinates of k are in the reciprocal axes of the conventional cell.", "The remaining notes are on the crystal's structure and ground state.", "In a crystal of molecules, the gap in r²SCAN+rVV10 was typically 35 to 45% narrower than by G₀W₀ in our tests."], "values": {"r²SCAN_gap_without_the_coupling_eV": 2.79, "r²SCAN_gap_with_the_coupling_eV": 2.71, "valence_top_at": "zone-boundary point k = (0, 0.5, −0.5)", "conduction_bottom_at": "near k = (0.42, 0, −0.58)", "valence_spin_splitting_meV": 0, "valence_spin_splitting_coefficient_α_eV_Å": 0, "conduction_spin_splitting_meV": 0, "conduction_spin_splitting_coefficient_α_eV_Å": 0}, "structure": {"cell": {"a": 7.838, "b": 8.866, "c": 9.177, "alpha": 116.08, "beta": 99.03, "gamma": 96.5}, "sites": [["N", "2i", 0.2007, 0.0293, 0.2375], ["N", "2i", 0.2745, 0.8025, 0.9624], ["H", "2i", 0.1008, 0.3756, 0.5286], ["H", "2i", 0.1356, 0.4796, 0.3162], ["H", "2i", 0.1468, 0.0841, 0.4665], ["H", "2i", 0.2072, 0.2863, 0.0554], ["H", "2i", 0.2806, 0.116, 0.8484], ["H", "2i", 0.3416, 0.568, 0.8386], ["H", "2i", 0.3691, 0.8974, 0.6084], ["H", "2i", 0.406, 0.6194, 0.6044], ["Zn", "2i", 0.2248, 0.7796, 0.1651], ["C", "2i", 0.1338, 0.2964, 0.4121], ["C", "2i", 0.1527, 0.3526, 0.2953], ["C", "2i", 0.1594, 0.1332, 0.3785], ["C", "2i", 0.1938, 0.2437, 0.1477], ["C", "2i", 0.2159, 0.0811, 0.1216], ["C", "2i", 0.2608, 0.956, 0.9698], ["C", "2i", 0.2926, 0.9932, 0.8429], ["C", "2i", 0.3269, 0.6864, 0.8348], ["C", "2i", 0.3423, 0.8707, 0.7082], ["C", "2i", 0.3621, 0.7158, 0.705], ["Br", "2i", 0.0472, 0.329, 0.7999], ["Br", "2i", 0.4686, 0.71, 0.2884]], "relaxed_in": "r²SCAN+rVV10", "starting_structure": "a measured one from the Crystallography Open Database"}, "ground_state": {"method": "r²SCAN+rVV10", "program": "dft", "energy_above_hull_meV_per_atom": 195, "magnetic_order": "none"}, "notes_on_the_results": {"notes": ["Without the coupling, the valence edge at the zone-boundary point k = (0, 0.5, −0.5) has three levels within 108 meV. With it, the second pair of levels there lies 87 meV lower than the first, and the third 194 meV lower. The closest fit to one threefold level has a split-off energy of 130 meV. That doesn't count as a value, since without the coupling another level lies only 147 meV beyond them, and may be among those pairs.", "Without the coupling, the conduction edge isn't a threefold level that lies clear of the other bands, so it gets no split-off energy.", "The remaining notes are on the crystal's structure and ground state.", "Its volume ends 6% smaller than in the measured structure from which it began. The calculation leaves out thermal and zero-point expansion."]}, "run_times": {"this_property": ["r²SCAN single point, 2 runs (46 atoms): 9 s (80 k-points) and 14 s (3×3×3 k-mesh) on 16 vCPUs.", "r²SCAN single point with band energies, 3 runs (46 atoms, 3×3×3 k-mesh): from 8 s (bands at 51 k-points) to 54 s (bands at 107 k-points) on 16 vCPUs, summing to 74 s.", "r²SCAN+SOC single point with band energies (46 atoms, 3×3×3 k-mesh, with a search for the band edges over many further k-points): 32 s on 16 vCPUs (Intel Xeon).", "Together these used 34 vCPU-minutes."]}}